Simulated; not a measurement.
{"title": "HCl turning OH into H₂O, on hydroxylated monoclinic HfO₂(001), with 7.6 bridging OH per nm²", "sort": "an anion's removal by an acid", "process": "chemical etching, by neutral molecules or atoms in a vacuum, with no ions, light or solvent", "equation": "*Hf + *OH + HCl(g) → *Hf–Cl + H₂O(g)", "notation": "A star marks an atom that is bound to the rest of the solid, a dot a dangling bond, and (g) one molecule or atom in the gas.", "surface": "hydroxylated monoclinic HfO₂(001), with 7.6 bridging OH per nm².", "molecules": ["HCl, hydrogen chloride"], "series": [{"series": "A molecule parts over two of the surface's atoms (the proton's relay: none; the surface: hydroxylated monoclinic HfO₂(001), with 7.6 bridging OH per nm²; the atoms to which its halves are drawn: Hf and OH)", "what_changes": "the etchant", "here": "HCl"}, {"series": "A molecule parts over two of the surface's atoms (the etchant: HCl; the surface: hydroxylated monoclinic HfO₂(001), with 7.6 bridging OH per nm²; the atoms to which its halves are drawn: Hf and OH)", "what_changes": "the proton's relay", "here": "none"}, {"series": "A molecule parts over two of the surface's atoms (the etchant: HCl; the proton's relay: none; the atoms to which its halves are drawn: a cation and OH)", "what_changes": "the surface and its site", "here": "hydroxylated monoclinic HfO₂(001), with 7.6 bridging OH per nm²; Hf and OH"}], "method": {"slab": "The slab was cut from the bulk crystal, with 4 trilayers, of which the lowest is held. Water was split on it, at places that were sought with the learned potential PET-MAD and ranked in r²SCAN+rVV10. Its back has the same ending, which is held too. For this record DFT relaxed all but the 36 held atoms of the slab's 120 (Hf₃₂H₁₆O₇₂), in a periodic cell of 10.18 by 10.37 Å at 90° (1.06 nm²) that is 25 Å high.", "dft": "Plane-wave PAW DFT, with a cutoff of 540 eV (around which the plane waves fade out), the Γ point alone, Gaussian smearing of 0.01 eV and a dipole correction. Each gas is one molecule in a box, at the same cutoff. Structures were converged on r²SCAN+rVV10's own forces, to 0.03 eV/Å unless a doubt says otherwise, by our optimiser, in which a learned potential only chooses the next point. Each energy is then a single point with a search for lower electronic states, magnetic ones included. The values in HSE06-D3(BJ), rev-vdW-DF2, RPBE and ωB97M-V are such single points on r²SCAN+rVV10's structures, and not those methods' own minima or saddles. RPBE has no dispersion term, so can put a state that dispersion binds, as it does a large adsorbed molecule, far too high.", "search": "Paths were searched with the potential PET-MAD (PET-MAD-S 1.6, learned from r²SCAN without spin), with D3(BJ) added. From 7 choices of reacting atoms it relaxed 330 poses with the bonds half made, tried to climb from 10 of them to saddles, and drove the bonds from 30 other starts, and found 8 paths, repeats included. The choices were of these sorts: over two bonded atoms; over two atoms that aren't bonded. 6 of the lowest paths were then tried in DFT. A path, or another reaction altogether, may exist. Beside those counts, a second search from 26 new starts, with another learned potential, offered DFT two further paths. The lowest product was also sought by a second search, from new starts.", "zero_point_terms": "They are harmonic, from the vibrations of 12 atoms at and around the reacting bonds, with all the others held.", "warnings": "The optimiser's points go through the program's interface for dynamics, which can warn of a trajectory's energy whenever the search jumps to an unrelated structure. A real change of electronic state at a given structure shows against its single point, and is then listed as a doubt."}, "known_errors": ["This sort of step hasn't been checked against measurements. Where 17 saddles from the same search were set against experiments, mostly for small molecules on silicon and metals, r²SCAN+rVV10's energy from the gas was off by 0.38 eV on average (70% of their mean size), and too low in 16.", "In a random 44 steps with a whole barrier, a harder search from another seed moved that by a mean 0.04 eV (3%), and lowered no highest saddle by over 0.05 eV, but in two it found only a barrier 0.3 or 0.5 eV (5 or 48%) higher. Of eight with a partial or stray path, it lowered one by 1.05 eV (75% of those barriers' mean). Of 11 with no barrier, it gave a saddle in one. ", "Energies are electronic ones, extrapolated to no smearing, with no zero-point, thermal or entropy terms and no spin–orbit coupling. They hold for this slab and coverage, and the slab's size wasn't varied for this case."], "reacting_bonds": {"mechanism_searched": "The molecule's Cl goes to Hf. Its H goes to OH, which leaves as H₂O.", "where_the_product's_search_began": "over two bonded atoms", "bonds_to_form": ["Hf93–Cl121", "O113–H122"], "bonds_to_break": ["Cl121–H122"], "bonds_free_to_break_or_stay": ["O113–Hf93", "O113–Hf97"]}, "outcome": "No path for this step was found, so the barrier is unknown. The search ended thus: “It reacted in another way first.” The product is the lowest that a separate search with the potential found, relaxed by DFT.", "values": [{"quantity": "barrier", "definition": "No path was found.", "eV": null}, {"quantity": "adsorption energy", "definition": "The energy of the adsorbed complex less that of the reactants apart. It's negative where the gas binds, before it reacts. Only places near the reacting sites were searched.", "eV": {"r²SCAN+rVV10": -0.4, "HSE06-D3(BJ)": -0.4, "rev-vdW-DF2": -0.34, "RPBE": 0.09, "ωB97M-V": -0.31}, "agreement": "The slab's 4 methods with dispersion agree on the sign, and span 0.09 eV, or 23% of r²SCAN+rVV10's value. RPBE, without dispersion, has the opposite sign to r²SCAN+rVV10.", "zero_point_term_to_add_eV": {"r²SCAN+rVV10": 0.05}}, {"quantity": "reaction energy", "definition": "The energy of the products apart less that of the reactants apart. It's negative where the step releases energy.", "eV": {"r²SCAN+rVV10": 0.08, "HSE06-D3(BJ)": -0.06, "rev-vdW-DF2": 0.08, "RPBE": 0.12, "ωB97M-V": 0.08}, "agreement": "The slab's 4 methods with dispersion disagree on the sign, and span 0.14 eV. RPBE, without dispersion, has the same sign as r²SCAN+rVV10.", "zero_point_term_to_add_eV": {"r²SCAN+rVV10": 0.05}}], "states": {"about": "All of these are r²SCAN+rVV10's, unless a key names another method. An atom's number is its place in the cell, and a bonded neighbour is any atom within about 1.3 times the sum of the covalent radii, which at a saddle can be a mere contact. Energies count from the surface before the step, with any arriving gas far away. Stiff vibrations are the harmonic ones above 1300 cm⁻¹, of the atoms around the reacting bonds alone. A slab's gap and edges are those of the whole thin slab at its k-points, surface states and underside included, so they aren't the material's own. Where a molecule has no bound empty level, its LUMO is a state of its box. The dipole is the whole cell's, and is positive where its positive end is on top.", "in_order": [{"state": "the surface before the step", "is": "a minimum", "lengths_Å": {"O113–Hf93": 2.2, "O113–Hf97": 2.13}, "stiff_vibrations_per_cm": [3486, 3849], "bonded_neighbours_Å": {"Hf93": "O105 2.01, O90 2.05, O103 2.18, O113 2.20, O85 2.20, O78 2.21, O82 2.27", "Hf97": "O108 1.96, O91 2.05, O85 2.07, O113 2.13, O102 2.15, O84 2.20", "O113": "H118 0.96, Hf97 2.13, Hf93 2.20"}, "bader_charges_e": {"Hf93": 2.72, "Hf97": 2.69, "O113": -1.29}, "gap_eV": {"r²SCAN+rVV10": 4.83, "HSE06-D3(BJ)": 5.98}, "band_edges_from_the_vacuum_eV": {"r²SCAN+rVV10": {"highest_filled": -7.09, "lowest_empty": -2.26}, "HSE06-D3(BJ)": {"highest_filled": -7.83, "lowest_empty": -1.85}}, "dipole_e_Å": -0.01}, {"state": "the arriving gas", "is": "a molecule of HCl", "lengths_Å": {"Cl121–H122": 1.28}, "stiff_vibrations_per_cm": [2974], "bonded_neighbours_Å": {"Cl121": "H122 1.28", "H122": "Cl121 1.28"}, "bader_charges_e": {"Cl121": -0.29, "H122": 0.29}, "homo_lumo_gap_eV": {"r²SCAN+rVV10": 7.77, "HSE06-D3(BJ)": 8.29}}, {"state": "the adsorbed complex", "is": "a minimum off the path, the lowest that was found with the gas whole, which may lie at another site", "energy_eV": -0.4, "lengths_Å": {"Cl121–H122": 1.34, "H122–O103": 1.66, "H122–Hf93": 2.8}, "stiff_vibrations_per_cm": [2137, 3516, 3850], "bonded_neighbours_Å": {"Hf93": "O105 2.00, O90 2.05, O113 2.19, O85 2.21, O78 2.22, O82 2.23, O103 2.28", "O103": "H110 0.99, Hf98 2.18, Hf93 2.28", "Cl121": "H122 1.34", "H122": "Cl121 1.34"}, "bader_charges_e": {"Hf93": 2.72, "O103": -1.32, "Cl121": -0.45, "H122": 0.4, "sum over the atoms from the gas": -0.05}, "gap_eV": {"r²SCAN+rVV10": 4.81, "HSE06-D3(BJ)": 5.97}, "dipole_e_Å": -0.17}, {"state": "the surface after the step", "is": "a minimum", "lengths_Å": {"Hf93–Cl121": 2.73}, "stiff_vibrations_per_cm": [3490], "bonded_neighbours_Å": {"Hf93": "O105 1.99, O90 2.02, O103 2.17, O85 2.19, O78 2.21, O82 2.26, Cl121 2.73", "Hf97": "O108 1.96, O91 2.03, O85 2.05, O102 2.15, O84 2.19, Cl121 2.54", "Cl121": "Hf97 2.54, Hf93 2.73"}, "bader_charges_e": {"Hf93": 2.7, "Hf97": 2.65, "Cl121": -0.7}, "gap_eV": {"r²SCAN+rVV10": 4.53, "HSE06-D3(BJ)": 5.61}, "band_edges_from_the_vacuum_eV": {"r²SCAN+rVV10": {"highest_filled": -7.14, "lowest_empty": -2.6}, "HSE06-D3(BJ)": {"highest_filled": -7.8, "lowest_empty": -2.19}}, "dipole_e_Å": -0.2, "other_bonds_since_the_reactants": "Hf97–Cl121 formed"}, {"state": "the leaving gas", "is": "a molecule of H₂O", "lengths_Å": {"O113–H122": 0.96}, "stiff_vibrations_per_cm": [1641, 3810, 3912], "bonded_neighbours_Å": {"O113": "H122 0.96, H118 0.96", "H122": "O113 0.96"}, "bader_charges_e": {"O113": -1.14, "H122": 0.57}, "homo_lumo_gap_eV": {"r²SCAN+rVV10": 7.22, "HSE06-D3(BJ)": 7.97}}]}, "structures": {"about": "Positions in Å of the reacting groups and the atoms that hold them, with the vacuum along +z. The minima and saddles are r²SCAN+rVV10's. The slab is periodic in its plane, so two bonded atoms may be printed a cell apart.", "the surface before the step": "O78 5.95 8.69 13.63; O82 7.80 6.47 14.17; O84 7.80 11.65 14.17; O85 8.26 9.13 14.44; O90 5.00 6.94 15.27; O91 10.09 12.13 15.27; Hf93 6.77 7.94 15.54; Hf97 8.84 10.58 15.79; O102 10.66 9.58 16.34; O103 5.57 9.58 16.34; O105 7.49 6.48 16.72; O108 7.49 11.66 16.72; O113 8.01 9.03 17.00; H118 8.54 8.39 17.47", "the surface after the step": "O78 5.97 8.67 13.62; O82 7.80 6.47 14.16; O84 7.82 11.65 14.16; O85 8.26 9.12 14.54; O90 4.99 6.94 15.25; O91 10.08 12.17 15.28; Hf93 6.74 7.90 15.54; Hf97 8.88 10.63 15.80; O102 10.75 9.65 16.19; O103 5.60 9.58 16.32; O105 7.39 6.39 16.66; O108 7.48 11.66 16.70; Cl121 8.22 8.95 17.59"}, "run_times": ["search for the step's paths with the learned potential PET-MAD and D3(BJ), 2 runs (122 atoms): 2,647 to 4,795 s each on 16 vCPUs (AMD EPYC).", "starts for a second search with the learned potential PET-MAD and D3(BJ), 2 runs (122 atoms): 396 to 422 s each on 8 vCPUs (AMD EPYC).", "searches for saddles and their ends with a learned potential, and not DFT, 2 runs (122 atoms): 20 to 97 s each on one shared H100.", "single points on a second search's paths with the learned potential PET-MAD and D3(BJ), 2 runs (122 atoms): 205 to 267 s each on 4 vCPUs (AMD EPYC).", "r²SCAN+rVV10 relaxation, with the learned potential PET-MAD choosing the steps, 8 runs (119 to 122 atoms): 40 to 116 s each on 16 vCPUs (AMD EPYC, Intel Xeon, Intel Xeon 6975P-C).", "r²SCAN+rVV10 single point, with a search for lower electronic states, 8 runs (119 to 122 atoms): 76 to 138 s each on 16 vCPUs (AMD EPYC, Intel Xeon, Intel Xeon 6975P-C).", "r²SCAN+rVV10 relaxation of a molecule in the DFT code, with the learned potential PET-MAD choosing the steps, 2 runs (2 to 3 atoms): 11 to 30 s each on 8 vCPUs (AMD EPYC).", "r²SCAN+rVV10 single point of a molecule in the DFT code, with a search for lower electronic states, 2 runs (2 to 3 atoms): 15 to 22 s each on 8 vCPUs (AMD EPYC).", "r²SCAN+rVV10 search for saddles and their ends in the DFT code, with the learned potential PET-MAD choosing the steps, 2 runs (122 atoms): 4,058 to 4,212 s each on 16 vCPUs (AMD EPYC).", "search for the lowest product with the learned potential PET-MAD and D3(BJ) (122 atoms): 361 s on 16 vCPUs (AMD EPYC).", "first guesses at the step's saddles with the learned potential PET-MAD and D3(BJ) (122 atoms): 253 s on 16 vCPUs (Intel Xeon).", "relaxations with a learned potential, and not DFT (119 atoms): 38 s on one shared H100.", "checks of the proposed structures with the learned potential PET-MAD and D3(BJ) (122 atoms): 38 s on 8 vCPUs (Intel Xeon).", "relaxations with the learned potential PET-MAD and D3(BJ) (119 atoms): 47 s on 8 vCPUs (AMD EPYC).", "rev-vdW-DF2 single point of a molecule in the DFT code, with a search for lower electronic states, 2 runs (2 to 3 atoms): 12 to 24 s each on 8 vCPUs (AMD EPYC, Intel Xeon).", "RPBE single point of a molecule in the DFT code, with a search for lower electronic states, 2 runs (2 to 3 atoms): 6 to 12 s each on 8 vCPUs (AMD EPYC).", "HSE06-D3(BJ) single point of a molecule in the DFT code, with a search for lower electronic states, 2 runs (2 to 3 atoms): 14 s each on 8 vCPUs (AMD EPYC).", "ωB97M-V single point of a molecule in the DFT code, with a search for lower electronic states, 2 runs (2 to 3 atoms): 33 to 59 s each on 8 vCPUs (AMD EPYC).", "rev-vdW-DF2 single point, with a search for lower electronic states, 4 runs (119 to 122 atoms): 51 to 74 s each on 16 vCPUs (AMD EPYC, Intel Xeon).", "RPBE single point, with a search for lower electronic states, 4 runs (119 to 122 atoms): 53 to 63 s each on 16 vCPUs (AMD EPYC).", "HSE06-D3(BJ) single point, with a search for lower electronic states, 3 runs (119 to 122 atoms): 18 to 20 s each on one H100.", "ωB97M-V single point, with a search for lower electronic states, 3 runs (119 to 122 atoms): 42 to 45 s each on one H100.", "r²SCAN+rVV10 force constants by finite differences in the DFT code, 4 runs (119 to 122 atoms): 503 to 1,052 s each on 16 vCPUs (AMD EPYC, Intel Xeon).", "r²SCAN+rVV10 force constants by finite differences in the DFT code, 2 runs (2 to 3 atoms): 27 to 58 s each on 8 vCPUs (AMD EPYC).", "HSE06-D3(BJ) single point, with a search for lower electronic states (122 atoms): 20 s on one H200.", "ωB97M-V single point, with a search for lower electronic states (122 atoms): 44 s on one H200."]}